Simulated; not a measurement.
{"formula": "Pb5S2I6", "space_group": "C2/m", "property": "an insulator's gap by GW with its levels iterated, and r²SCAN's screening held", "method": {"name": "evGW₀, starting from the crystal as relaxed in r²SCAN+rVV10", "program": "VASP 6.6.1; our DFT code", "as_run": ["evGW₀, by VASP on top of our DFT code's G₀W₀, on the structure that r²SCAN+rVV10 relaxed in our DFT code, without spin–orbit coupling or phonons. The levels in G are iterated, while the orbitals and the screening stay r²SCAN's."], "by_quantity": ["band gap, least direct gap: evGW₀"], "in_general": "The quasiparticle levels are put back into the Green's function until they reproduce themselves, while the orbitals and the screening stay r²SCAN's. That suits s and p semiconductors, and fails where r²SCAN's bands are poor. Spin–orbit coupling and phonons are left out. On nine simple solids it missed measured gaps, with phonons' effect removed, by 0.1 eV on average and 0.4 at worst. Our DFT code calculates the first step and VASP the further cycles. Our own scripts extrapolate the first step in plane waves and k-points, add the cycles' change, and interpolate onto denser bands."}, "notes": ["evGW₀, by VASP on top of our DFT code's G₀W₀, on the structure that r²SCAN+rVV10 relaxed in our DFT code, without spin–orbit coupling or phonons. The levels in G are iterated, while the orbitals and the screening stay r²SCAN's."], "structure": {"cell": {"a": 14.4, "b": 4.451, "c": 14.642, "beta": 98.04}, "sites": [["Pb", "2a", 0, 0, 0], ["Pb", "4i", 0.127, 0, 0.4637], ["Pb", "4i", 0.216, 0, 0.7606], ["S", "4i", 0.281, 0, 0.5951], ["I", "4i", 0.1193, 0, 0.2036], ["I", "4i", 0.3633, 0, 0.0645], ["I", "4i", 0.4268, 0, 0.3557]], "relaxed_in": "r²SCAN+rVV10", "starting_structure": "a measured one from the Crystallography Open Database"}, "values": {"band_gap_by_evGW₀_in_eV": 2.88, "least_direct_gap_by_evGW₀_in_eV": 2.88}, "notes_on_the_results": {"notes": ["Band gap by evGW₀: 2.88 eV, direct, at the zone-boundary point k = (1, 0, 0). Here k is in the reciprocal axes of the conventional cell.", "Between the two edge states r²SCAN gives a gap of 2.12 eV, one step of GW from it gives 2.79 and evGW₀ gives 2.88.", "One step keeps only the share Z of the correction, 0.76 at the top and 0.80 at the bottom, and iterating the levels restores part of the rest.", "Convergence: the first step is our DFT code's, extrapolated in its k-mesh and basis, with a remainder that is fitted to higher cutoffs in small cells. What the cycles add to it is VASP's, on 5 k-points with the screening cut off at 100 eV. The numerical error is about ±0.10 eV, its largest part from the first step's extrapolations.", "Spin–orbit coupling narrows r²SCAN's gap by 0.52 eV, which isn't included."], "on_the_method": {"caveats": ["The numerical error is about ±0.10 eV, its largest part from the first step's extrapolations."], "uncertainty_of_the_calculation": {"band gap": "0.1 eV"}}}, "run_times": {"this_calculation": ["Our DFT code, G₀W₀@r²SCAN quasiparticle energies with their ground state, 3 runs (13 atoms): from 22 s (3 k-points, 1,147 bands, 100 eV screening cutoff) to 44 s (5 k-points, 1,147 bands, 100 eV screening cutoff) on 4 vCPUs (Intel Xeon), summing to 1.8 min.", "Our DFT code, G₀W₀@r²SCAN quasiparticle energies with their ground state, 2 runs (13 atoms): 35 s (15 k-points, 1,147 bands, 100 eV screening cutoff) and 99 s (3 k-points, 2,348 bands, 165 eV screening cutoff) on 16 vCPUs (Intel Xeon).", "Our DFT code, G₀W₀@r²SCAN quasiparticle energies with their ground state (13 atoms, 3 k-points, 4,535 bands, 260 eV screening cutoff): 1.9 min on 60 vCPUs (AMD EPYC).", "Our DFT code, r²SCAN+rVV10 single point with band energies (13 atoms, 24 k-points, bands at 4 k-points): 9 s on 4 vCPUs (Intel Xeon).", "Our DFT code, r²SCAN single point, 2 runs (13 atoms): 9 s (24 k-points) and 20 s (80 k-points) on 4 vCPUs (AMD EPYC).", "Our DFT code, r²SCAN single point with band energies (13 atoms, 24 k-points, bands at 63 k-points): 8 s on 16 vCPUs (AMD EPYC).", "Our DFT code, r²SCAN single point with band energies (13 atoms, 24 k-points, bands at 10 k-points): 10 s on 4 vCPUs (AMD EPYC).", "Our DFT code, r²SCAN+SOC single point with band energies (13 atoms, 24 k-points, with a search for the band edges over many further k-points): 16 s on 16 vCPUs (AMD EPYC)."]}}